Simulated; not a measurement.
{"formula": "RuSi", "space_group": "P2_13", "property": "vacancy", "of": {"defect": "Ru vacancy", "charge": 0}, "method": {"name": "r²SCAN supercell, relaxed in a fixed cell", "program": "dft", "known_error": "In 25 pure metals the vacancy's energy was 0.3 eV from the measured one on average and up to 1.1 eV off, and five vacancies other than O's in compounds with a gap were 0.2 to 1.1 eV too low; no alloy or metallic compound was checked, and of magnetic compounds only two oxides, whose O vacancies were 0.3 and 0.9 eV too high."}, "notes": ["It is in a supercell of 72 atoms that repeats every 10.5 Å.", "In the compound the chemical potential of Ru is at most its element's, and wherever it is lower, the vacancy costs less by as much.", "This functional tends to spread holes that may really be localised, with a distortion and a deep level, and no starting structure was made to localise one.", "Only the neutral defect was calculated, though in a crystal with a gap a charged one may cost less.", "The remaining notes are on the crystal's structure and ground state.", "In an intermetallic compound, boride, carbide or silicide of a transition metal, the gap in r²SCAN can be too wide as well as too narrow."], "structure": {"cell": {"a": 4.705}, "sites": [["Ru", "4a", 0.1205, 0.1205, 0.1205], ["Si", "4a", 0.4123, 0.4123, 0.4123]], "relaxed_in": "r²SCAN", "starting_structure": "a calculated one from the Materials Project"}, "values": {"formation_energy_with_its_atom_put_in_its_element_eV": 1.63, "the_same_with_no_atom_moved_eV": 2.31, "element_as": "hcp Ru (space group P6_3/mmc)", "change_of_net_moment_muB": 0.0}, "ground_state": {"method": "r²SCAN", "program": "dft", "energy_above_hull_meV_per_atom": 0, "magnetic_order": "none"}, "notes_on_the_results": {"notes": ["Relaxing moves the nearest atoms: 7 Si by 0.04 to 0.15 Å inwards.", "The crystal's gap in r²SCAN is 0.30 eV, and the vacancy leaves 2.0 holes in the valence band or near it. Electrons or holes crowd the band of so small a cell, and an estimate of that, 0.03 eV, has been taken off the energy.", "A learned potential (PET-OMat) gave DFT its first guess, and found no other low minimum by pushing the atoms around this vacancy."]}, "run_times": {"this_property": ["The learned potential PET-OMat, relaxations of a supercell with a vacancy (71 atoms, 1 defect position): 28 s on 16 vCPUs (Intel Xeon).", "r²SCAN relaxation in a fixed cell, 2 runs (16 k-points): 7.4 min (72 atoms, 4 steps) and 7.8 min (71 atoms, 5 steps) on 16 vCPUs.", "r²SCAN single point, 5 runs: from 19 s (8 atoms, 450 k-points) to 6.0 min (71 atoms, 16 k-points, spin-polarised) on 16 vCPUs, summing to 16 min.", "r²SCAN single point (8 atoms, 144 k-points): 21 s on 4 vCPUs (Intel Xeon).", "Together these used 8.3 vCPU-hours.", "Its runs, timed or not, include those on the perfect crystal, but not any shared ones behind its element's energy."]}}